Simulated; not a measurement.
{"formula": "In2O3", "space_group": "Ia-3", "property": "the elastic constants, and the bulk, shear and Young's moduli, in HSE06+D3", "method": {"name": "small strains in HSE06, starting from the crystal as relaxed in HSE06+D3", "program": "dft", "run_in": "HSE06+D3", "as_run": ["The DFT code strained the relaxed crystal in HSE06+D3. Its stresses are corrected for a coarse k-mesh by runs of r²SCAN+rVV10."], "in_general": "The crystal is relaxed in HSE06, with D3 dispersion if its ground state is in HSE06+D3 or has layers, chains or molecules, and strained slightly along each independent direction, in its magnetic order. Each cell's atoms are relaxed on a coarse k-mesh, and r²SCAN's change of stress on a fine one corrects for that, except in magnetic, correlated or nearly gapless insulators. The moduli are Hill's means at 0 K. The DFT code relaxes the crystal and each strained cell's atoms, and gives the stresses. Our own scripts combine them and fit the constants."}, "notes": ["The DFT code strained the relaxed crystal in HSE06+D3. Its stresses are corrected for a coarse k-mesh by runs of r²SCAN+rVV10."], "structure": {"cell": {"a": 10.071}, "sites": [["In", "8a", 0, 0, 0], ["In", "24d", 0.2839, 0, 0.25], ["O", "48e", 0.0955, 0.1405, 0.6318]], "relaxed_in": "HSE06+D3", "starting_structure": "a measured one from the Crystallography Open Database"}, "values": {"bulk_modulus_in_HSE06+D3_in_GPa": 181, "shear_modulus_in_HSE06+D3_in_GPa": 68, "Young's_modulus_in_HSE06+D3_in_GPa": 181}, "notes_on_the_results": {"notes": ["Elastic constants in GPa (atoms relaxed under strains of about 1%): C₁₁ = 269, C₁₂ = 137, C₄₄ = 69.2.", "A polycrystal, by Hill's mean: bulk modulus 181 GPa, shear modulus 67.9 GPa, Young's modulus 181 GPa, Poisson's ratio 0.33.", "Held at the hybrid's lattice and not its own, and with its atoms relaxed, r²SCAN+rVV10 gives a bulk modulus of 188 GPa and a shear modulus of 64.7 GPa."]}, "run_times": {"this_calculation": ["r²SCAN+rVV10 relaxation in a fixed cell for the elastic constants, 3 runs (40 atoms, 32 k-points, 4 steps): 27 to 85 s each on 16 vCPUs (AMD EPYC), summing to 2.8 min.", "HSE06+D3 relaxation in a fixed cell for the elastic constants, 2 runs (40 atoms, 2×2×2 k-mesh): 4.4 min (4 steps) and 5.2 min (5 steps) on 16 vCPUs (AMD EPYC).", "r²SCAN+rVV10 single point for the elastic constants, 2 runs (40 atoms, 2×2×2 k-mesh): 22 s each on 4 vCPUs (AMD EPYC).", "r²SCAN+rVV10 single point for the elastic constants, 2 runs (40 atoms, 32 k-points): 12 to 19 s each on 16 vCPUs (AMD EPYC).", "Together these used 3.5 vCPU-hours."]}}